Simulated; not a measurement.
{"series": "on bare Ir(111): TiCl₄ loses one Cl after another, the first as it arrives from the gas", "what_changes": "the number of ligands already lost", "about": "These values are gathered from the members' own records, and the series may have further members that aren't given here. A pair of members is compared in the methods that have both. The methods disagree on it if two put it in opposite orders, each by more than any stated margin, and it's otherwise too close to tell if one is within that margin. Signs are counted likewise. A percentage is null where the mean size is within the margin. Agreement between methods doesn't show that they're right.", "quantities": [{"quantity": "the barrier from the lowest earlier minimum on the surface to the saddle, in eV", "methods_and_checks": [{"for": ["0"], "about": "Plane-wave PAW DFT on slabs in the DFT code, with no zero-point terms. A learned potential proposed the structures, r²SCAN+rVV10 converged them, and any other method is a single point on those. This sort of step missed our check against measurements. Against 10 barriers from the gas to the dissociation of H₂, CH₄ and NH₃ on elemental metals, derived from experiments, r²SCAN+rVV10 was off by 0.34 eV on average (55% of their mean size), and too low in 9. Of 24 differences over 0.3 eV between those cases, r²SCAN+rVV10 had the right sign in 24, and was off by 0.26 eV (35%) on average. Most of the references are for a rigid face, where ours relaxes. That of H₂ on Ru is on the way in from the gas, where ours is a later saddle. No precursor was checked. RPBE has no dispersion term, so can put a state that dispersion binds, as it does a large adsorbed molecule, far too high. The methods' agreement is therefore also counted without it."}, {"for": ["1"], "about": "Plane-wave PAW DFT on slabs in the DFT code, with no zero-point terms. A learned potential proposed the structures, r²SCAN+rVV10 converged them, and any other method is a single point on those. This sort of step hasn't been checked against measurements. Where 17 of our saddles' energies from the gas were set against experiments, mostly for small molecules on silicon and metals, r²SCAN+rVV10 was off by 0.38 eV on average (70% of their mean size), and too low in 16. On the same structures the error was 0.30 eV (55%) in rev-vdW-DF2, 0.28 eV (51%) in RPBE. RPBE has no dispersion term, so can put a state that dispersion binds, as it does a large adsorbed molecule, far too high. The methods' agreement is therefore also counted without it."}], "members": [{"member": "0", "note": "Its own record lists a doubt.", "r²SCAN+rVV10": 0.33, "rev-vdW-DF2": 0.33, "RPBE": 0.34}, {"member": "1", "r²SCAN+rVV10": 0.46, "rev-vdW-DF2": 0.42, "RPBE": 0.46}], "agreement": {"margin": 0.03, "all methods but RPBE": {"on_each_member's_sign": {"agree": 2, "disagree": 0}, "on_each_pair's_order": {"agree": 1, "disagree": 0}}, "all methods": {"on_each_member's_sign": {"agree": 2, "disagree": 0}, "on_each_pair's_order": {"agree": 1, "disagree": 0}}, "rev-vdW-DF2 against r²SCAN+rVV10": {"on_each_member's_sign": {"agree": 2, "disagree": 0}, "on_each_pair's_order": {"agree": 1, "disagree": 0}, "mean_difference": -0.02, "mean_absolute_difference_as_percent_of_the_mean_size": 5.1, "mean_absolute_difference_in_changes_between_members_as_percent_of_their_mean_size": 30.8}, "RPBE against r²SCAN+rVV10": {"on_each_member's_sign": {"agree": 2, "disagree": 0}, "on_each_pair's_order": {"agree": 1, "disagree": 0}, "mean_difference": 0.005, "mean_absolute_difference_as_percent_of_the_mean_size": 1.3, "mean_absolute_difference_in_changes_between_members_as_percent_of_their_mean_size": 7.7}}}, {"quantity": "the largest rise on the whole way from the reactants to the products, any desorption included, in eV", "methods_and_checks": [{"for": ["0"], "about": "Plane-wave PAW DFT on slabs in the DFT code, with no zero-point terms. A learned potential proposed the structures, r²SCAN+rVV10 converged them, and any other method is a single point on those. This sort of step missed our check against measurements. Against 10 barriers from the gas to the dissociation of H₂, CH₄ and NH₃ on elemental metals, derived from experiments, r²SCAN+rVV10 was off by 0.34 eV on average (55% of their mean size), and too low in 9. Of 24 differences over 0.3 eV between those cases, r²SCAN+rVV10 had the right sign in 24, and was off by 0.26 eV (35%) on average. Most of the references are for a rigid face, where ours relaxes. That of H₂ on Ru is on the way in from the gas, where ours is a later saddle. No precursor was checked. RPBE has no dispersion term, so can put a state that dispersion binds, as it does a large adsorbed molecule, far too high. The methods' agreement is therefore also counted without it."}, {"for": ["1"], "about": "Plane-wave PAW DFT on slabs in the DFT code, with no zero-point terms. A learned potential proposed the structures, r²SCAN+rVV10 converged them, and any other method is a single point on those. This sort of step hasn't been checked against measurements. Where 17 of our saddles' energies from the gas were set against experiments, mostly for small molecules on silicon and metals, r²SCAN+rVV10 was off by 0.38 eV on average (70% of their mean size), and too low in 16. On the same structures the error was 0.30 eV (55%) in rev-vdW-DF2, 0.28 eV (51%) in RPBE. RPBE has no dispersion term, so can put a state that dispersion binds, as it does a large adsorbed molecule, far too high. The methods' agreement is therefore also counted without it."}], "members": [{"member": "0", "note": "Its own record lists a doubt.", "r²SCAN+rVV10": 0.33, "rev-vdW-DF2": 0.33, "RPBE": 0.34}, {"member": "1", "r²SCAN+rVV10": 0.46, "rev-vdW-DF2": 0.42, "RPBE": 0.46}], "agreement": {"margin": 0.03, "all methods but RPBE": {"on_each_member's_sign": {"agree": 2, "disagree": 0}, "on_each_pair's_order": {"agree": 1, "disagree": 0}}, "all methods": {"on_each_member's_sign": {"agree": 2, "disagree": 0}, "on_each_pair's_order": {"agree": 1, "disagree": 0}}, "rev-vdW-DF2 against r²SCAN+rVV10": {"on_each_member's_sign": {"agree": 2, "disagree": 0}, "on_each_pair's_order": {"agree": 1, "disagree": 0}, "mean_difference": -0.02, "mean_absolute_difference_as_percent_of_the_mean_size": 5.1, "mean_absolute_difference_in_changes_between_members_as_percent_of_their_mean_size": 30.8}, "RPBE against r²SCAN+rVV10": {"on_each_member's_sign": {"agree": 2, "disagree": 0}, "on_each_pair's_order": {"agree": 1, "disagree": 0}, "mean_difference": 0.005, "mean_absolute_difference_as_percent_of_the_mean_size": 1.3, "mean_absolute_difference_in_changes_between_members_as_percent_of_their_mean_size": 7.7}}}, {"quantity": "the reaction energy, in eV", "methods_and_checks": [{"for": ["0"], "about": "Plane-wave PAW DFT on slabs in the DFT code, with no zero-point terms. A learned potential proposed the structures, r²SCAN+rVV10 converged them, and any other method is a single point on those. This sort of step missed our check against measurements. Against 10 barriers from the gas to the dissociation of H₂, CH₄ and NH₃ on elemental metals, derived from experiments, r²SCAN+rVV10 was off by 0.34 eV on average (55% of their mean size), and too low in 9. Of 24 differences over 0.3 eV between those cases, r²SCAN+rVV10 had the right sign in 24, and was off by 0.26 eV (35%) on average. Most of the references are for a rigid face, where ours relaxes. That of H₂ on Ru is on the way in from the gas, where ours is a later saddle. No precursor was checked. RPBE has no dispersion term, so can put a state that dispersion binds, as it does a large adsorbed molecule, far too high. The methods' agreement is therefore also counted without it."}, {"for": ["1"], "about": "Plane-wave PAW DFT on slabs in the DFT code, with no zero-point terms. A learned potential proposed the structures, r²SCAN+rVV10 converged them, and any other method is a single point on those. This sort of step hasn't been checked against measurements. Where 17 of our saddles' energies from the gas were set against experiments, mostly for small molecules on silicon and metals, r²SCAN+rVV10 was off by 0.38 eV on average (70% of their mean size), and too low in 16. On the same structures the error was 0.30 eV (55%) in rev-vdW-DF2, 0.28 eV (51%) in RPBE. RPBE has no dispersion term, so can put a state that dispersion binds, as it does a large adsorbed molecule, far too high. The methods' agreement is therefore also counted without it."}], "members": [{"member": "0", "note": "Its own record lists a doubt.", "r²SCAN+rVV10": -2.26, "rev-vdW-DF2": -1.67, "RPBE": 0.12}, {"member": "1", "r²SCAN+rVV10": 0.17, "rev-vdW-DF2": 0.21, "RPBE": 0.34}], "agreement": {"margin": 0.03, "all methods but RPBE": {"on_each_member's_sign": {"agree": 2, "disagree": 0}, "on_each_pair's_order": {"agree": 1, "disagree": 0}}, "all methods": {"on_each_member's_sign": {"agree": 1, "disagree": 1}, "on_each_pair's_order": {"agree": 1, "disagree": 0}}, "rev-vdW-DF2 against r²SCAN+rVV10": {"on_each_member's_sign": {"agree": 2, "disagree": 0}, "on_each_pair's_order": {"agree": 1, "disagree": 0}, "mean_difference": 0.315, "mean_absolute_difference_as_percent_of_the_mean_size": 25.9, "mean_absolute_difference_in_changes_between_members_as_percent_of_their_mean_size": 22.6}, "RPBE against r²SCAN+rVV10": {"on_each_member's_sign": {"agree": 1, "disagree": 1}, "on_each_pair's_order": {"agree": 1, "disagree": 0}, "mean_difference": 1.27, "mean_absolute_difference_as_percent_of_the_mean_size": 104.9, "mean_absolute_difference_in_changes_between_members_as_percent_of_their_mean_size": 90.9}}}]}